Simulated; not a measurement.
{"material": "KNbO₃/Ba₀.₅Pb₀.₅TiO₃ on GdScO₃(001)", "family": "junctions of perovskite oxides", "design": {"substrate": "GdScO3", "face": "001", "first": "KNbO3", "second": "Ba0.5Pb0.5TiO3"}, "junction": "KNbO₃/Ba₀.₅Pb₀.₅TiO₃ on GdScO₃(001)", "structure": "perovskite", "substrate": "GdScO₃", "face": "(001)", "method": {"program": "dft", "version": "0.2.0 for most permittivities and relaxations of superlattices", "settings": "PAW at 520 eV. Each layer is relaxed in r²SCAN as a strained bulk crystal. Its band edges are those of a dielectric-dependent hybrid, which is PBE0 with its share of exact exchange set once to the inverse of the layer's electronic permittivity in r²SCAN. r²SCAN adds the shifts from a finer k-mesh and from spin–orbit coupling. The potentials at the atoms of an r²SCAN superlattice line up the two layers, whose middles are held while the interfaces relax, and the barriers are the mean of its two interfaces'."}, "check_against_measurements": {"summary": "The barrier for holes was compared with five measured junctions (Schafranek et al., 2011; Treske et al., 2015; Baniecki et al., 2017; Kim et al., 2019; Hoffmann et al., 2026), which are too few for a verdict. Two of the five are photoemission values that their authors think 0.3 and 0.4 eV too small, and two more junctions were left out since laboratories disagree. Its mean error was 0.58 eV in a value, more than the measured values' mean size of 0.34 eV, and 0.43 eV in a change between two junctions, which beats predicting no change (0.73 eV) only through one of the five. Two barriers calculated as 1.1 eV were measured as 0.16 and 0.30 eV, and one calculated as −0.54 eV as 0.15 eV. HSE06, which hadn't been chosen beforehand, did better on the same five, with 0.37 eV in a value and 0.16 eV in a change. The barrier for electrons did worse than predicting no change, with a mean error of 1.2 eV on six junctions, whose values were derived from valence offsets and gaps, or from tunnelling fits that their authors call underestimates (Kim et al., 2017 and 2019; Cho et al., 2021). Alloys and the gaps are unchecked.", "properties": {"barrier for holes": {"bar": "missed, with too few cases, an error in a change of 0.43 eV, against a bar of 0.35 and 0.73 for predicting no change, and an error in a value of 0.58 eV, against a bar of 0.17", "least_change_taken_as_resolved": "0.75 eV"}}, "failed": {"barrier for electrons": "an error in a change of 0.83 eV, against a bar of 0.13 and 0.27 for predicting no change"}}, "warnings": "An alloy is one small ordered cell, the interfaces are undoped, and the atoms don't vibrate. Whether a layer could be grown, or would relax its strain, separate or take another structure, is untested. Each bulk layer keeps a centre of inversion, so a ferroelectric is calculated unpolarised. The superlattice's free planes can polarise. In five junctions with a titanate, barring their moves in the plane changed the r²SCAN line-up by up to 0.05 eV. Relaxed in the DFT code's r²SCAN, eleven alloys' lattice constants lay from 0.1% below to 0.8% above the interpolated ones, so an alloy's strains can be out by that much. Two B cations in equal amounts are in rock-salt order, whose gap may be far from a random alloy's. The layers share an AO plane at one interface and a BO₂ plane at the other, and the barriers are the mean of the two. Those planes leave no charge even where the cations' valences differ, so any electron gas is left out.", "definitions": "The barrier for electrons is the second layer's conduction edge less the first's, and that for holes is the first's valence edge less the second's. Of the four methods, the last is the result, and the only one that the check against measurements speaks of. The substrate only sets the lattice in the plane. Strain is positive under tension, against a lattice that in an alloy is interpolated linearly between calculated ones.", "barriers_from_the_first_layer_into_the_second_eV": {"r²SCAN": {"electrons": 0.32, "holes": -0.447}, "HSE06": {"electrons": 0.513, "holes": -0.726}, "dielectric-dependent hybrid": {"electrons": 0.368, "holes": -0.761}, "that hybrid with spin–orbit coupling": {"electrons": 0.383, "holes": -0.766}}, "calculated_alignment": "staggered (type II)", "layers": [{"material": "KNbO₃", "is_an_ordered_model_of_an_alloy": false, "strains_along_the_cell_vectors_in_the_plane_percent": [-0.9, -0.9], "principal_strains_in_the_plane_percent": [-0.9, -0.9], "strain_along_the_growth_percent": 0.35, "mean_bonds_A": {"Nb–O": 1.988}, "mean_B_O_B_angles_degrees": {"in the plane": 179.9, "across the plane": 179.9}, "electronic_permittivity_r2scan": 5.69, "share_of_exact_exchange": 0.176, "orbitals_of_the_edges_r2scan": {"valence": {"O 2p": 1.0}, "conduction": {"Nb 4d": 1.0}}, "gap_eV": {"r²SCAN": 1.971, "HSE06": 2.857, "dielectric-dependent hybrid": 2.977, "that hybrid with spin–orbit coupling": 2.932}, "structure_before_relaxing_A": {"symbols": ["O", "O", "O", "O", "O", "O", "O", "O", "O", "O", "O", "O", "Nb", "Nb", "Nb", "Nb", "K", "K", "K", "K"], "cell": [[5.601, 0.0, 0.0], [0.0, 5.601, 0.0], [0.0, 0.0, 8.035584]], "positions": [[1.260225, 1.540275, -0.200918], [4.060725, 1.260225, 0.200918], [1.540275, 4.340775, -0.200918], [4.340775, 4.060725, 0.200918], [0.28001, 0.0, 2.008896], [2.52049, 2.8005, 2.008896], [1.260225, 1.540275, 4.21871], [4.060725, 1.260225, 3.816874], [1.540275, 4.340775, 4.21871], [4.340775, 4.060725, 3.816874], [-0.28001, 0.0, 6.026688], [3.08051, 2.8005, 6.026688], [0.0, 0.0, 0.0], [2.8005, 2.8005, 0.0], [0.0, 0.0, 4.017792], [2.8005, 2.8005, 4.017792], [2.8005, 0.0, 2.008896], [0.0, 2.8005, 2.008896], [2.8005, 0.0, 6.026688], [0.0, 2.8005, 6.026688]]}, "structure_after_relaxing_A": {"symbols": ["O", "O", "O", "O", "O", "O", "O", "O", "O", "O", "O", "O", "Nb", "Nb", "Nb", "Nb", "K", "K", "K", "K"], "cell": [[5.601, 0.0, 0.0], [0.0, 5.601, 0.0], [0.0, 0.0, 8.019698]], "positions": [[1.399585, 1.400906, 8.018855], [4.200085, 1.399594, 0.000842], [1.400915, 4.201406, 8.018855], [4.201415, 4.200094, 0.000842], [0.000996, 0.000121, 2.004924], [2.799504, 2.800621, 2.004924], [1.399585, 1.400906, 4.010691], [4.200085, 1.399594, 4.009006], [1.400915, 4.201406, 4.010691], [4.201415, 4.200094, 4.009006], [5.600004, -0.000121, 6.014773], [2.801496, 2.800379, 6.014773], [0.0, 0.0, 0.0], [2.8005, 2.8005, 0.0], [0.0, 0.0, 4.009849], [2.8005, 2.8005, 4.009849], [2.80046, -1.7e-05, 2.004924], [4e-05, 2.800483, 2.004924], [2.80054, 1.7e-05, 6.014773], [-4e-05, 2.800517, 6.014773]]}}, {"material": "Ba₀.₅Pb₀.₅TiO₃", "is_an_ordered_model_of_an_alloy": true, "strains_along_the_cell_vectors_in_the_plane_percent": [-0.09, -0.09], "principal_strains_in_the_plane_percent": [-0.09, -0.09], "strain_along_the_growth_percent": 0.09, "mean_bonds_A": {"Ti–O": 1.982}, "mean_B_O_B_angles_degrees": {"in the plane": 179.4, "across the plane": 180.0}, "electronic_permittivity_r2scan": 6.74, "share_of_exact_exchange": 0.148, "orbitals_of_the_edges_r2scan": {"valence": {"O 2p": 0.748, "Pb 6s": 0.251}, "conduction": {"Ti 3d": 0.998}}, "gap_eV": {"r²SCAN": 1.844, "HSE06": 2.644, "dielectric-dependent hybrid": 2.583, "that hybrid with spin–orbit coupling": 2.549}, "structure_before_relaxing_A": {"symbols": ["O", "O", "O", "O", "O", "O", "O", "O", "O", "O", "O", "O", "Ti", "Ti", "Ti", "Ti", "Ba", "Pb", "Ba", "Pb"], "cell": [[5.601, 0.0, 0.0], [0.0, 5.601, 0.0], [0.0, 0.0, 7.933246]], "positions": [[1.260225, 1.540275, -0.198308], [4.060725, 1.260225, 0.198308], [1.540275, 4.340775, -0.198308], [4.340775, 4.060725, 0.198308], [0.280082, 0.0, 1.983312], [2.520418, 2.8005, 1.983312], [1.260225, 1.540275, 4.164931], [4.060725, 1.260225, 3.768315], [1.540275, 4.340775, 4.164931], [4.340775, 4.060725, 3.768315], [-0.280082, 0.0, 5.949935], [3.080582, 2.8005, 5.949935], [0.0, 0.0, 0.0], [2.8005, 2.8005, 0.0], [0.0, 0.0, 3.966623], [2.8005, 2.8005, 3.966623], [2.8005, 0.0, 1.983312], [0.0, 2.8005, 1.983312], [2.8005, 0.0, 5.949935], [0.0, 2.8005, 5.949935]]}, "structure_after_relaxing_A": {"symbols": ["O", "O", "O", "O", "O", "O", "O", "O", "O", "O", "O", "O", "Ti", "Ti", "Ti", "Ti", "Ba", "Pb", "Ba", "Pb"], "cell": [[5.601, 0.0, 0.0], [0.0, 5.601, 0.0], [0.0, 0.0, 7.935981]], "positions": [[1.392614, 1.407894, 7.935836], [4.208458, 1.407951, 0.000191], [1.392542, 4.193049, 7.935789], [4.208386, 4.193106, 0.000145], [0.000212, -4.1e-05, 1.983995], [2.800161, 2.800512, 1.983995], [1.392614, 1.407894, 3.968135], [4.208458, 1.407951, 3.967799], [1.392542, 4.193049, 3.968182], [4.208386, 4.193106, 3.967845], [5.600788, 4.1e-05, 5.951986], [2.800839, 2.800488, 5.951986], [0.0, 0.0, 0.0], [2.8005, 2.8005, 0.0], [0.0, 0.0, 3.96799], [2.8005, 2.8005, 3.96799], [2.800519, -7e-06, 1.983995], [9.5e-05, 2.800478, 1.983995], [2.800481, 7e-06, 5.951986], [-9.5e-05, 2.800522, 5.951986]]}}], "superlattice": {"thicknesses_A": {"Ba₀.₅Pb₀.₅TiO₃": 21.8, "KNbO₃": 26.1}, "atoms_held": [1, 3, 6, 8, 11, 14, 17, 20, 23, 26, 29, 31, 34, 36, 39, 42, 45, 48, 51, 53, 56, 59, 63, 66, 70, 73, 76, 79, 82, 85, 89, 92, 95, 98, 102, 105, 108, 111, 115, 118], "structure_before_relaxing_A": {"symbols": ["O", "O", "O", "O", "O", "O", "O", "O", "O", "O", "O", "O", "O", "O", "O", "O", "O", "O", "O", "O", "O", "O", "O", "O", "O", "O", "O", "O", "O", "O", "O", "O", "O", "Ti", "Ti", "Ti", "Ti", "Ti", "Ti", "Ti", "Ti", "Ti", "Ti", "Ti", "Ba", "Ba", "Ba", "Pb", "Pb", "Pb", "Ba", "Ba", "Pb", "Pb", "Pb", "O", "O", "O", "O", "O", "O", "O", "O", "O", "O", "O", "O", "O", "O", "O", "O", "O", "O", "O", "O", "O", "O", "O", "O", "O", "O", "O", "O", "O", "O", "O", "O", "O", "O", "O", "O", "O", "O", "O", "Nb", "Nb", "Nb", "Nb", "Nb", "Nb", "Nb", "Nb", "Nb", "Nb", "Nb", "Nb", "Nb", "K", "K", "K", "K", "K", "K", "K", "K", "K", "K", "K", "K", "K"], "cell": [[5.601, 0.0, 0.0], [0.0, 5.601, 0.0], [0.0, 0.0, 47.887966]], "positions": [[1.392614, 1.407894, 47.887821], [1.392614, 1.407894, 7.935836], [1.392614, 1.407894, 15.871817], [4.208458, 1.407951, 7.936172], [4.208458, 1.407951, 15.872153], [1.392542, 4.193049, 47.887774], [1.392542, 4.193049, 7.935789], [1.392542, 4.193049, 15.87177], [4.208386, 4.193106, 7.936126], [4.208386, 4.193106, 15.872107], [0.000212, 5.600959, 1.983995], [0.000212, 5.600959, 9.919976], [0.000212, 5.600959, 17.855957], [2.800161, 2.800512, 1.983995], [2.800161, 2.800512, 9.919976], [2.800161, 2.800512, 17.855957], [1.392614, 1.407894, 3.968135], [1.392614, 1.407894, 11.904116], [1.392614, 1.407894, 19.840097], [4.208458, 1.407951, 3.967799], [4.208458, 1.407951, 11.90378], [4.208458, 1.407951, 19.839761], [1.392542, 4.193049, 3.968182], [1.392542, 4.193049, 11.904163], [1.392542, 4.193049, 19.840144], [4.208386, 4.193106, 3.967845], [4.208386, 4.193106, 11.903826], [4.208386, 4.193106, 19.839807], [5.600788, 4.1e-05, 5.951986], [5.600788, 4.1e-05, 13.887967], [2.800839, 2.800488, 5.951986], [2.800839, 2.800488, 13.887967], [2.800839, 2.800488, 21.823948], [0.0, -0.0, 0.0], [0.0, -0.0, 7.935981], [0.0, -0.0, 15.871962], [2.8005, 2.8005, 7.935981], [2.8005, 2.8005, 15.871962], [0.0, -0.0, 3.96799], [0.0, -0.0, 11.903971], [0.0, -0.0, 19.839952], [2.8005, 2.8005, 3.96799], [2.8005, 2.8005, 11.903971], [2.8005, 2.8005, 19.839952], [2.800519, 5.600993, 1.983995], [2.800519, 5.600993, 9.919976], [2.800519, 5.600993, 17.855957], [9.5e-05, 2.800478, 1.983995], [9.5e-05, 2.800478, 9.919976], [9.5e-05, 2.800478, 17.855957], [2.800481, 7e-06, 5.951986], [2.800481, 7e-06, 13.887967], [5.600905, 2.800522, 5.951986], [5.600905, 2.800522, 13.887967], [5.600905, 2.800522, 21.823948], [1.399585, 1.400906, 23.82803], [1.399585, 1.400906, 31.847728], [1.399585, 1.400906, 39.867426], [4.200085, 1.399594, 23.829715], [4.200085, 1.399594, 31.849413], [4.200085, 1.399594, 39.869111], [4.200085, 1.399594, 0.000842], [1.400915, 4.201406, 23.82803], [1.400915, 4.201406, 31.847728], [1.400915, 4.201406, 39.867426], [4.201415, 4.200094, 23.829715], [4.201415, 4.200094, 31.849413], [4.201415, 4.200094, 39.869111], [4.201415, 4.200094, 0.000842], [0.000996, 0.000121, 25.833797], [0.000996, 0.000121, 33.853495], [0.000996, 0.000121, 41.873193], [2.799504, 2.800621, 25.833797], [2.799504, 2.800621, 33.853495], [2.799504, 2.800621, 41.873193], [1.399585, 1.400906, 27.839564], [1.399585, 1.400906, 35.859262], [1.399585, 1.400906, 43.87896], [4.200085, 1.399594, 27.837879], [4.200085, 1.399594, 35.857577], [4.200085, 1.399594, 43.877275], [1.400915, 4.201406, 27.839564], [1.400915, 4.201406, 35.859262], [1.400915, 4.201406, 43.87896], [4.201415, 4.200094, 27.837879], [4.201415, 4.200094, 35.857577], [4.201415, 4.200094, 43.877275], [5.600004, 5.600879, 21.823948], [5.600004, 5.600879, 29.843646], [5.600004, 5.600879, 37.863344], [5.600004, 5.600879, 45.883042], [2.801496, 2.800379, 29.843646], [2.801496, 2.800379, 37.863344], [2.801496, 2.800379, 45.883042], [-0.0, -0.0, 23.828873], [-0.0, -0.0, 31.848571], [-0.0, -0.0, 39.868269], [2.8005, 2.8005, 23.828873], [2.8005, 2.8005, 31.848571], [2.8005, 2.8005, 39.868269], [2.8005, 2.8005, 0.0], [-0.0, -0.0, 27.838722], [-0.0, -0.0, 35.85842], [-0.0, -0.0, 43.878118], [2.8005, 2.8005, 27.838722], [2.8005, 2.8005, 35.85842], [2.8005, 2.8005, 43.878118], [2.80046, 5.600983, 25.833797], [2.80046, 5.600983, 33.853495], [2.80046, 5.600983, 41.873193], [4e-05, 2.800483, 25.833797], [4e-05, 2.800483, 33.853495], [4e-05, 2.800483, 41.873193], [2.80054, 1.7e-05, 21.823948], [2.80054, 1.7e-05, 29.843646], [2.80054, 1.7e-05, 37.863344], [2.80054, 1.7e-05, 45.883042], [5.60096, 2.800517, 29.843646], [5.60096, 2.800517, 37.863344], [5.60096, 2.800517, 45.883042]]}, "structure_after_relaxing_A": {"symbols": ["O", "O", "O", "O", "O", "O", "O", "O", "O", "O", "O", "O", "O", "O", "O", "O", "O", "O", "O", "O", "O", "O", "O", "O", "O", "O", "O", "O", "O", "O", "O", "O", "O", "Ti", "Ti", "Ti", "Ti", "Ti", "Ti", "Ti", "Ti", "Ti", "Ti", "Ti", "Ba", "Ba", "Ba", "Pb", "Pb", "Pb", "Ba", "Ba", "Pb", "Pb", "Pb", "O", "O", "O", "O", "O", "O", "O", "O", "O", "O", "O", "O", "O", "O", "O", "O", "O", "O", "O", "O", "O", "O", "O", "O", "O", "O", "O", "O", "O", "O", "O", "O", "O", "O", "O", "O", "O", "O", "O", "Nb", "Nb", "Nb", "Nb", "Nb", "Nb", "Nb", "Nb", "Nb", "Nb", "Nb", "Nb", "Nb", "K", "K", "K", "K", "K", "K", "K", "K", "K", "K", "K", "K", "K"], "cell": [[5.601, 0.0, 0.0], [0.0, 5.601, 0.0], [0.0, 0.0, 47.887966]], "positions": [[1.39024, 1.395088, 47.930705], [1.392614, 1.407894, 7.935836], [1.393538, 1.407498, 15.875625], [4.208458, 1.407951, 7.936172], [4.208058, 1.407228, 15.875841], [1.390224, 4.20465, 47.930873], [1.392542, 4.193049, 7.935789], [1.393583, 4.193301, 15.875577], [4.208386, 4.193106, 7.936126], [4.208009, 4.193573, 15.875801], [-0.000136, 5.600827, 1.991257], [0.000212, 5.600959, 9.919976], [8.9e-05, 5.60114, 17.8587], [2.800072, 2.800043, 2.029578], [2.800161, 2.800512, 9.919976], [2.800618, 2.800466, 17.859678], [1.389436, 1.407866, 3.983111], [1.392614, 1.407894, 11.904116], [1.374054, 1.424967, 19.840282], [4.213079, 1.406776, 3.982654], [4.208458, 1.407951, 11.90378], [4.225698, 1.425873, 19.840289], [1.389524, 4.19267, 3.983084], [1.392542, 4.193049, 11.904163], [1.374385, 4.175567, 19.840267], [4.213149, 4.193529, 3.98263], [4.208386, 4.193106, 11.903826], [4.225374, 4.174615, 19.840236], [5.600646, -0.000245, 5.959677], [5.600788, 4.1e-05, 13.887967], [2.800431, 2.80036, 5.966494], [2.800839, 2.800488, 13.887967], [2.800732, 2.800463, 21.83103], [0.000966, 0.000626, 0.010732], [0.0, 0.0, 7.935981], [-0.000698, 0.000152, 15.875652], [2.8005, 2.8005, 7.935981], [2.799568, 2.800762, 15.874236], [-0.003726, -0.000143, 3.981679], [0.0, 0.0, 11.903971], [0.002599, 0.000814, 19.845592], [2.796291, 2.800329, 3.974403], [2.8005, 2.8005, 11.903971], [2.802905, 2.801436, 19.843219], [2.799804, 5.600805, 2.0007], [2.800519, 5.600993, 9.919976], [2.800853, 5.601171, 17.884504], [-0.000967, 2.800073, 2.046963], [9.5e-05, 2.800478, 9.919976], [-0.000592, 2.799981, 17.825488], [2.799885, -9.3e-05, 5.959016], [2.800481, 7e-06, 13.887967], [5.6009, 2.800592, 5.973511], [5.600905, 2.800522, 13.887967], [5.600598, 2.80045, 21.591496], [1.396402, 1.40402, 23.820049], [1.399585, 1.400906, 31.847728], [1.406845, 1.406831, 39.869337], [4.203787, 1.403325, 23.820217], [4.200085, 1.399594, 31.849413], [4.193995, 1.406765, 39.870073], [4.209534, 1.39543, 0.042913], [1.397023, 4.1975, 23.820086], [1.400915, 4.201406, 31.847728], [1.406821, 4.19393, 39.869419], [4.204493, 4.196835, 23.820192], [4.201415, 4.200094, 31.849413], [4.194013, 4.194008, 39.870126], [4.209316, 4.204596, 0.042903], [0.0001, -2.3e-05, 25.829426], [0.000996, 0.000121, 33.853495], [-9.8e-05, -7.7e-05, 41.851851], [2.800258, 2.800503, 25.830366], [2.799504, 2.800621, 33.853495], [2.799933, 2.800275, 41.886741], [1.40059, 1.400084, 27.83643], [1.399585, 1.400906, 35.859262], [1.401348, 1.401246, 43.88579], [4.200959, 1.400299, 27.835906], [4.200085, 1.399594, 35.857577], [4.198703, 1.401109, 43.885695], [1.400516, 4.201014, 27.836348], [1.400915, 4.201406, 35.859262], [1.401323, 4.199127, 43.885705], [4.200806, 4.201005, 27.835995], [4.201415, 4.200094, 35.857577], [4.19883, 4.19916, 43.885637], [5.600861, 5.600982, 21.830423], [5.600405, 5.601023, 29.842657], [5.600004, 5.600879, 37.863344], [5.60068, 5.60074, 45.88656], [2.801075, 2.800519, 29.843766], [2.801496, 2.800379, 37.863344], [2.800369, 2.800291, 45.899862], [1.1e-05, 0.000261, 23.81793], [0.0, 0.0, 31.848571], [-0.000761, -0.000118, 39.915687], [2.800439, 2.800787, 23.815987], [2.8005, 2.8005, 31.848571], [2.799851, 2.800364, 39.814292], [2.801189, 2.800906, -0.093175], [-0.001028, -0.000385, 27.835099], [0.0, 0.0, 35.85842], [-0.000958, 4.1e-05, 43.972536], [2.799535, 2.800117, 27.833596], [2.8005, 2.8005, 35.85842], [2.799579, 2.800555, 43.794123], [2.800398, 5.601016, 25.831124], [2.80046, 5.600983, 33.853495], [2.800164, 5.60089, 41.872204], [-0.000107, 2.800513, 25.830593], [4e-05, 2.800483, 33.853495], [-0.000349, 2.80038, 41.87286], [2.80062, 0.000115, 21.785031], [2.800322, -4.7e-05, 29.842154], [2.80054, 1.7e-05, 37.863344], [2.799985, -0.000106, 45.895703], [5.600883, 2.800451, 29.841968], [5.60096, 2.800517, 37.863344], [5.600687, 2.800354, 45.907779]]}}, "run_times": ["r²SCAN relaxation of a strained layer in the DFT code, 4 runs (20 atoms): 15 to 37 s each on 16 vCPUs (AMD EPYC).", "r²SCAN bands and permittivity of a strained layer in the DFT code, 2 runs (20 atoms): 80 to 111 s each on 16 vCPUs (Intel Xeon).", "r²SCAN, HSE06, dielectric-dependent hybrid and spin–orbit levels of a strained layer in the DFT code, 2 runs (20 atoms): 127 to 156 s each on 16 vCPUs (AMD EPYC, Intel Xeon).", "r²SCAN relaxation of the superlattice (120 atoms): 826 s on 16 vCPUs (Intel Xeon)."]}